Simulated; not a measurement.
{"formula": "Li3Ca3Bi2Sb", "space_group": "P-62m", "property": "electric field gradients and quadrupole couplings", "method": {"name": "r²SCAN+rVV10", "program": "dft", "known_error": "In our tests on 74 crystals, 83 quadrupole couplings of various elements lay typically 10% from the measured ones, and within 25% four times in five, though small ones can be far off."}, "notes": ["The gradients are for atoms at rest. Vzz is the tensor's principal value of largest size. A coupling is the size of eQVzz/h, for the isotope's tabulated quadrupole moment Q (Stone, IAEA, INDC(NDS)-0833, 2021, and for Bi arXiv:2503.19488). The gradients are calculated with harder PAW data than usual, which can change the gradients at elements other than Bi by about a tenth.", "Spin–orbit coupling is left out, which can move the gradients at and beside Bi and Sb. In our tests it moved some heavy elements' by next to nothing, and Bi's in Bi₂Se₃ by over half.", "The remaining notes are on the crystal's structure and ground state.", "Without spin–orbit coupling, the gap in r²SCAN+rVV10 of a compound of Pb, Bi or Po can be far wider than the real one, as it is in PbTe and Bi₂Te₃.", "With spin–orbit coupling a gap in r²SCAN+rVV10 is usually too narrow, so it needn't be nearer the real one than the gap without."], "caution": "Some of these results are doubtful; see the notes after them.", "structure": {"cell": {"a": 7.634, "c": 4.594}, "sites": [["Li", "3f", 0.233, 0, 0], ["Ca", "3g", 0.5795, 0, 0.5], ["Bi", "2c", "1/3", "2/3", 0], ["Sb", "1b", 0, 0, 0.5]], "relaxed_in": "r²SCAN+rVV10", "starting_structure": "a calculated one from the Alexandria database"}, "values": {"sites": {"Li": {"Vzz_1e21_V_per_m2": 0.028, "asymmetry": 0.83, "isotope": "7Li", "quadrupole_coupling_size_MHz": 0.027, "highest_NQR_line_MHz": 0.015}, "Ca": {"Vzz_1e21_V_per_m2": 1.72, "asymmetry": 0.14, "isotope": "43Ca", "quadrupole_coupling_size_MHz": 1.7, "highest_NQR_line_MHz": 0.363}, "Bi": {"Vzz_1e21_V_per_m2": -9.53, "asymmetry": 0.0, "Vzz_axis": "along c", "isotope": "209Bi", "quadrupole_coupling_size_MHz": 97.2, "highest_NQR_line_MHz": 16.2}, "Sb": {"Vzz_1e21_V_per_m2": -2.69, "asymmetry": 0.0, "isotope": "121Sb", "quadrupole_coupling_size_MHz": 35.3, "highest_NQR_line_MHz": 10.6}}}, "ground_state": {"method": "r²SCAN+rVV10", "program": "dft", "energy_above_hull_meV_per_atom": 11, "magnetic_order": "none"}, "notes_on_the_results": {"notes": ["By Löwdin's projections, Bi's p orbital along the axis of Vzz holds 1.45 electrons, and the two across it 1.47 each on average. These counts move charge from anions to cations, so they compare only between sites with like neighbours, and to about 0.03 electron. In our tests an imbalance of under 0.2 electron followed the gradient poorly.", "Where the asymmetry is near 1, Vzz's sign and axis say little."]}, "run_times": {"this_property": ["r²SCAN+rVV10 single point with electric field gradients (9 atoms, 200 k-points, 800 eV cutoff): 42 s on 4 vCPUs (AMD EPYC).", "r²SCAN+rVV10 single point (9 atoms, 200 k-points): 24 s on 4 vCPUs (AMD EPYC).", "Together these used 4.4 vCPU-minutes."]}}